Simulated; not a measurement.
{"formula": "Zr5CuIn3", "space_group": "P-62m", "property": "magnetic moments under pressure", "method": {"name": "r²SCAN, from cells of slightly less and more volume with the shape and atoms relaxed, at 0 K", "program": "dft", "known_error": "In our tests of r²SCAN on three strongly magnetic metals, the net moment's fall with pressure was within 12% of the measured one in two of them, but three times too small in YFe₂, and in 29 crystals whose d ln m/d ln V was 1 or more, another meta-GGA found no magnetic order in half, and typically differed by a factor of two in the rest."}, "caution": "The crystal's structure or ground state is in some doubt; see the notes after the results.", "values": {"log_moment_slope_with_log_volume": 3.13, "hydrostatic_bulk_modulus_GPa": 103}, "structure": {"cell": {"a": 8.688, "c": 5.911}, "sites": [["Zr", "3f", 0.257, 0, 0], ["Zr", "3g", 0.7291, 0, 0.5], ["Zr", "4h", "1/3", "2/3", 0.249], ["Cu", "2e", 0, 0, 0.2776], ["In", "3f", 0.6139, 0, 0], ["In", "3g", 0.38, 0, 0.5]], "relaxed_in": "r²SCAN", "starting_structure": "a calculated one from the Materials Project"}, "ground_state": {"method": "r²SCAN", "program": "dft", "energy_above_hull_meV_per_atom": 36, "magnetic_order": "antiferromagnetic"}, "notes_on_the_results": {"notes": ["With 2% less and more volume (steps of 0.02 in ln V), and the shape and atoms relaxed, in the same magnetic order, the pressure changes by +2.15 and −1.98 GPa, which is a bulk modulus of 103 GPa. Each 1% of volume changes a by 0.29% and c by 0.42%.", "The integral of the spin density's size, which is 0.11 μB per atom, changes by −6.31% when squeezed and by +6.22% when stretched, so d ln m/d ln V is 3.13.", "The remaining notes are on the crystal's structure and ground state.", "The crystal's relaxation began in space group P6_3/mcm with 18 atoms in the primitive cell, and didn't keep that symmetry.", "Only some starts reach its moments, and DFT often gives such a metal moments that the real one lacks, so this one's may not be real."]}, "run_times": {"this_property": ["r²SCAN relaxation in a fixed cell, 5 runs (36 atoms, 180 k-points, spin-polarised): from 2.8 min (2 steps) to 6.3 min (4 steps) on 16 vCPUs (AMD EPYC), summing to 23 min."]}}